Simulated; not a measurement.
{"formula": "Y2Ti2O7", "space_group": "Fd-3m", "property": "the band gap in LAK, TASK, mTASK or HLE17, semilocal stand-ins for a hybrid", "method": {"name": "a meta-GGA made for gaps, starting from the crystal as relaxed in r²SCAN", "program": "VASP 6.6.1", "settings": {"functional": "LAK"}, "run_in": "LAK", "in_general": "Each meta-GGA is self-consistent on the ground state's structure and magnetic order, without spin–orbit coupling. In our tests against measured gaps, mean errors for s–p semiconductors and wide-gap insulators were: TASK +0.1 and −0.5 eV, mTASK +0.4 and +0.5, LAK −0.2 and −2.4, HLE17 −0.3 and −1.7, and r²SCAN −0.6 and −2.5. All were low for oxides with empty d shells, and TASK averaged −0.7 in oxides and fluorides. VASP gives the levels, and our own scripts find the band edges. Any check in GPAW calls Libxc through a wrapper of our own for LAK and HLE17, and makes some of its PAW files afresh."}, "values": {"band_gap_in_LAK_in_eV": 3.45, "excess_of_the_least_direct_gap_over_the_band_gap_in_LAK_in_eV": 0.04}, "structure": {"origin_choice": 2, "cell": {"a": 10.095}, "sites": [["Y", "16c", 0, 0, 0], ["Ti", "16d", 0.5, 0.5, 0.5], ["O", "8a", 0.125, 0.125, 0.125], ["O", "48f", 0.4204, 0.125, 0.125]], "relaxed_in": "r²SCAN", "starting_structure": "a measured one from the Crystallography Open Database"}, "notes_on_the_results": {"notes": ["Band gap in LAK, by VASP, on the structure that r²SCAN gave: 3.45 eV, indirect, from X to Γ. The least direct gap is 3.49 eV, at Γ.", "Band gap in r²SCAN itself, by our DFT code in the ground state: 3.28 eV, indirect, from X to Γ."]}, "run_times": {"this_calculation": ["VASP, LAK ground state and band-edge search (22 atoms, 4×4×4 k-mesh): 7.7 min on 16 vCPUs (AMD EPYC)."]}}